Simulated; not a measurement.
{"formula": "Rb6Br5F", "space_group": "C2/m", "property": "spin–orbit splittings at the band edges", "method": {"name": "r²SCAN with spin–orbit coupling", "program": "dft", "known_error": "In our tests on 11 semiconductors with no atom heavier than tellurium, r²SCAN's split-off energies were typically 5% under the measured ones (in Carrier and Wei, arXiv:cond-mat/0403409), while its gaps are usually too narrow, and its spin splittings have had only one test against measurement (Sakano et al., arXiv:1205.3005)."}, "notes": ["The bands, and so the gap, were made self-consistent with spin–orbit coupling, with no atom moved.", "The crystal has an inversion, which with time reversal keeps every level twofold, so no band's spins are split.", "The remaining notes are on the crystal's structure and ground state.", "The gap of a halide in r²SCAN+rVV10 is typically 25 to 35% too narrow, by our tests."], "structure": {"cell": {"a": 8.159, "b": 14.104, "c": 8.118, "beta": 109.74}, "sites": [["Rb", "4i", 0.28, 0, 0.7324], ["Rb", "8j", 0.2268, 0.3492, 0.7299], ["Br", "2a", 0, 0, 0], ["Br", "4g", 0, 0.3238, 0], ["Br", "4h", 0, 0.1649, 0.5], ["F", "2d", 0, 0.5, 0.5]], "relaxed_in": "r²SCAN+rVV10", "starting_structure": "a calculated one from the Alexandria database"}, "values": {"r²SCAN_gap_without_the_coupling_eV": 4.88, "r²SCAN_gap_with_the_coupling_eV": 4.73, "valence_top_at": "Γ", "conduction_bottom_at": "Γ", "valence_spin_splitting_meV": 0, "valence_spin_splitting_coefficient_α_eV_Å": 0, "conduction_spin_splitting_meV": 0, "conduction_spin_splitting_coefficient_α_eV_Å": 0}, "ground_state": {"method": "r²SCAN+rVV10", "program": "dft", "energy_above_hull_meV_per_atom": 43, "magnetic_order": "none"}, "notes_on_the_results": {"notes": ["Without the coupling, the valence edge at Γ has three levels within 44 meV. With it, the second pair of levels there lies 32 meV lower than the first, and the third 406 meV lower. The closest fit to one threefold level has a split-off energy of 389 meV. That doesn't count as a value, since without the coupling another level lies 339 meV lower, and the coupling here may be strong enough to mingle the two.", "Without the coupling, the conduction edge isn't a threefold level that lies clear of the other bands, so it gets no split-off energy."]}, "run_times": {"this_property": ["r²SCAN single point, 2 runs (12 atoms): 11 s (3×3×3 k-mesh) and 25 s (100 k-points) on 4 vCPUs (Intel Xeon).", "r²SCAN single point with band energies (12 atoms, 3×3×3 k-mesh, bands at 75 k-points): 8 s on 16 vCPUs (Intel Xeon).", "r²SCAN single point with band energies (12 atoms, 3×3×3 k-mesh, bands at 5 k-points): 14 s on 4 vCPUs (Intel Xeon).", "r²SCAN+SOC single point with band energies (12 atoms, 3×3×3 k-mesh, with a search for the band edges over many further k-points): 21 s on 16 vCPUs (Intel Xeon).", "Together these used 11 vCPU-minutes."]}}